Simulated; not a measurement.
{"formula": "SrSn4", "space_group": "Imma", "property": "orbital make-up of the electronic states", "method": {"name": "r²SCAN, with Löwdin's projections of the states", "program": "our DFT code", "known_error": "In our tests on 61 crystals, our DFT code and VASP agreed within 0.05 eV on a centre and 1 point on a share nine times in ten, but another choice of orbitals often changes a share by 10 to 60% of itself, and typically moves a centre by 0.1 eV, or by 0.3 for an early metal's d and 0.7 for a metal's p."}, "notes": ["Our DFT code projects the states on free atoms' orbitals, made orthogonal by Löwdin's method, and our own script averages over energy, so counts and shares are approximate.", "A shell's centre is the mean energy of the middle 80% of its filled states, over all its element's atoms, and its marks are the means around their 10% and 90% points. Its count includes its share of the bonds, so a formally empty shell has one too.", "Energies are from the Fermi level, and states are counted down to −17 eV. A shell may have gaps between its marks, so its centre is a mean and needn't be a level. Weight in a distant band can pull a mark far out, and the centre too.", "Densities of states are of both spins, and are converged to about 5%, except beside narrow peaks and in dips. Those at the Fermi level are averaged over about 0.1 eV, so beside a steep edge they take in its tail.", "The rest of the states lies in shells that aren't named, such as most elements' outer s, or in no orbital, as between the atoms. Most metals' empty p shells aren't projected on, so their neighbours' counts and shares take in part of that weight.", "The empty d shell of Sr is projected on for the shares, and not for the counts.", "The d shell of Sr is wide enough to take in part of the neighbours' states, so its weight at the Fermi level can be too high.", "These states are calculated without spin–orbit coupling, which would split Sn 5p.", "The remaining notes are on the crystal's structure and ground state.", "r²SCAN puts grey tin, the reference for Sn, about 0.1 eV per atom too far below white tin, the metal (against the real difference in Mehl et al., arXiv:2010.07168). So a metal's formation energy can be about 0.1 eV too high for each Sn atom, as our fit to measured intermetallics also finds, with a wide scatter. That changes its energy above the hull only where elemental Sn is a competing phase."], "caution": "The crystal's structure or ground state is in some doubt; see the notes after the results.", "values": {"filled_shells": {"Sn 5s": {"electrons_per_atom": 1.6, "centre_eV": -6.9, "lower_mark_eV": -9.8, "upper_mark_eV": -2.4}, "Sn 5p": {"electrons_per_atom": 2.6, "centre_eV": -2.82, "lower_mark_eV": -7.6, "upper_mark_eV": -0.6}}, "states_at_the_fermi_level_per_eV_per_atom": 0.44, "mean_states_per_eV_per_atom_in_ranges_from_the_fermi_level": {"−1.5 to 0 eV": 0.48, "−0.3 to 0 eV": 0.41, "0 to 0.3 eV": 0.42, "0 to 1.5 eV": 0.47}, "shares_at_the_fermi_level_percent": {"Sn 5p": 69, "Sn 5s": 13, "Sr 4d": 13, "the rest": 4}, "states_at_the_fermi_level_per_eV_per_atom_of_its_element": {"Sr 4d": 0.29, "Sn 5s": 0.073, "Sn 5p": 0.38}}, "structure": {"cell": {"a": 4.838, "b": 7.06, "c": 16.993}, "sites": [["Sr", "4e", 0, 0.25, 0.3782], ["Sn", "4a", 0, 0, 0], ["Sn", "4e", 0, 0.25, 0.5857], ["Sn", "8h", 0, 0.0459, 0.8074]], "relaxed_in": "r²SCAN", "starting_structure": "a calculated one from the Alexandria database"}, "ground_state": {"method": "r²SCAN", "program": "our DFT code", "energy_above_hull_meV_per_atom": 90, "magnetic_order": "none"}, "notes_on_the_results": {"notes": ["Within 1.5 eV of the Fermi level the density of states, per eV and atom and averaged over about 0.1 eV, is highest (0.58) at −1.20 eV. Within 1.5 eV of the Fermi level it is lowest (0.39) at −0.15 eV.", "The remaining notes are on the crystal's structure and ground state.", "Another structure of this formula, a measured one (COD 4312755) in space group Cmcm, lies 21 meV per atom below the crystal."]}, "run_times": {"this_property": ["Our DFT code, r²SCAN single point with density of states, 2 runs (10 atoms, 8×8×8 k-mesh, 14×14×14 k-mesh for the density of states): 57 to 66 s each on 16 vCPUs (AMD EPYC).", "Of these, the runs added for the analysis of the shells (methods run: r²SCAN) used 18 vCPU-minutes.", "Of these, the runs added for the analysis of the Fermi level (methods run: r²SCAN) used 15 vCPU-minutes.", "A calculation may also rest on runs that weren't added for it."]}}